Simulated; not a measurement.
{"formula": "Au10Zn2Bi", "space_group": "Fmmm", "property": "relaxed structure and formation energy", "method": {"name": "r²SCAN", "program": "dft", "known_error": "On alloys and other crystals with few anions or none in our tests, it missed measured formation enthalpies by 0.05 eV per atom and volumes by 1.5% on average. Its competing phases and elements may have used any of our builds. Put on one zero, their energies agreed within 0.13 meV per atom in nine of ten, but about one magnetic run in fifty ended in another state."}, "notes": ["A learned potential took the relaxation's first steps, and DFT finished it. No distortion of lower symmetry was looked for, except any that an order of spins or orbitals brings, so the crystal may be unstable against one.", "The values with spin–orbit coupling rest on a further run, with no atom moved. All the others leave it out.", "The hull is built from a list of measured and predicted phases of these elements, in the same method. Most of those were relaxed by a learned potential and then loosely by DFT, which in a few left the potential's cell as it was.", "In our tests the cohesive energies of 22 transition metals missed by 0.4 eV per atom on average, and a compound carries its elements' errors in proportion.", "Without spin–orbit coupling, which lowers free atoms of Tl, Pb, Bi and Po, the cohesive energy is too high.", "The states at the Fermi level are averaged over about 0.1 eV.", "A label such as Au1 counts that element's sites, in the structure's order.", "The formation energy is relative to fcc Au, hcp Zn and rhombohedral Bi.", "Our list of phases has no other structure of this formula, so none was compared."], "values": {"formation_energy_eV_per_atom": -0.026, "energy_above_hull_meV_per_atom": 68, "cohesive_energy_eV_per_atom": 3.06, "band_gap_eV": 0.0, "states_at_fermi_level_per_eV_per_atom": 0.31, "unenhanced_sommerfeld_coefficient_mJ_per_K2_per_mol_of_atoms": 0.74, "density_g_per_cm3": 15.97, "volume_Å3_per_atom": 18.47, "magnetic_order": "none", "formation_energy_with_spin_orbit_eV_per_atom": -0.018, "band_gap_with_spin_orbit_eV": 0.0, "states_at_fermi_level_with_spin_orbit_per_eV_per_atom": 0.32, "dimensions_of_bonding": 3, "is_polar": false, "nearest_neighbours_Å": {"Au–Zn": 2.65, "Au–Au": 2.8, "Au–Bi": 3.14}, "neighbours": {"Au1": "10 Au (4 at 2.80, 2 at 2.81 and 4 at 2.89 Å) and 2 Bi at 3.64 Å [distorted icosahedron]", "Au2": "2 Zn at 2.65 Å, 8 Au at 2.80 to 3.22 Å and 2 Bi at 3.45 Å [distorted icosahedron]", "Au3": "2 Zn at 2.77 Å, 9 Au at 2.82 to 3.38 Å and 1 Bi at 3.14 Å", "Zn": "8 Au (4 at 2.65 and 4 at 2.77 Å), 2 Zn at 2.81 Å and 2 Bi at 3.48 Å [distorted icosahedron]", "Bi": "16 Au (4 at 3.14, 8 at 3.45 and 4 at 3.64 Å) and 4 Zn at 3.48 Å"}, "lowest_mixture_of_other_formulas": [{"formula": "Au3Zn", "space_group": "Cmce", "share_of_atoms": 0.615, "formation_energy_eV_per_atom": -0.149, "structure_is_from": "the Materials Project"}, {"formula": "Au", "share_of_atoms": 0.231}, {"formula": "AuBi", "space_group": "P6_3/mmc", "share_of_atoms": 0.154, "formation_energy_eV_per_atom": -0.012, "structure_is_from": "Alexandria"}], "energy_above_that_mixture_meV_per_atom": 68}, "structure": {"cell": {"a": 5.611, "b": 12.748, "c": 13.426}, "sites": [["Au", "8d", 0.25, 0, 0.25], ["Au", "16m", 0, 0.1122, 0.3958], ["Au", "16m", 0, 0.176, 0.1635], ["Zn", "8e", 0.25, 0.25, 0], ["Bi", "4a", 0, 0, 0]], "relaxed_in": "r²SCAN", "before_relaxation": {"source": "a calculated one from the Alexandria database", "space_group": "Fmmm", "cell": {"a": 5.603, "b": 12.961, "c": 13.61}, "sites": [["Au", "8d", 0.25, 0, 0.25], ["Au", "16m", 0, 0.1118, 0.396], ["Au", "16m", 0, 0.1768, 0.1646], ["Zn", "8e", 0.25, 0.25, 0], ["Bi", "4a", 0, 0, 0]]}}, "notes_on_the_results": {"notes": ["No lower state came from starting with parallel spins."]}, "run_times": {"relaxation_and_ground_state": ["The learned potential PET-MAD, first guess at the structure, which DFT may not use (13 atoms): 16 s on 4 vCPUs (AMD EPYC).", "r²SCAN single point, 2 runs (13 atoms): 15 s (160 k-points, light settings) and 18 s (45 k-points, spin-polarised) on 4 vCPUs (Intel Xeon).", "r²SCAN single point, 3 runs (13 atoms): from 9 s (160 k-points, spin-polarised, light settings) to 16 s (384 k-points) on 16 vCPUs (Intel Xeon), summing to 38 s.", "r²SCAN relaxation, 2 runs (13 atoms): 10 s (160 k-points, 6 steps) and 35 s (384 k-points, 5 steps) on 16 vCPUs.", "r²SCAN single point with band energies (13 atoms, 180 k-points, bands at 160 k-points): 25 s on 16 vCPUs (Intel Xeon).", "r²SCAN single point with density of states (13 atoms, 5×5×5 k-mesh, 10×10×10 k-mesh for the density of states): 17 s on 16 vCPUs (Intel Xeon).", "r²SCAN+SOC single point with density of states (13 atoms, 5×5×5 k-mesh, 10×10×10 k-mesh for the density of states): 82 s on 16 vCPUs (Intel Xeon).", "Together these used 58 vCPU-minutes."]}}